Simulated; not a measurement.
{"formula": "ScZr2ZnO", "space_group": "P4/mmm", "property": "electric field gradients and quadrupole couplings", "method": {"name": "r²SCAN", "program": "dft", "known_error": "In our tests on 74 crystals, 83 quadrupole couplings of various elements lay typically 10% from the measured ones, and within 25% four times in five, though small ones can be far off."}, "notes": ["The gradients are for atoms at rest. Vzz is the tensor's principal value of largest size. A coupling is the size of eQVzz/h, for the isotope's tabulated quadrupole moment Q (Stone, IAEA, INDC(NDS)-0833, 2021)."], "caution": "Some of these results are doubtful; see the notes after them.", "values": {"sites": {"Sc": {"Vzz_1e21_V_per_m2": -2.89, "asymmetry": 0.0, "Vzz_axis": "along c (towards a neighbouring O)", "isotope": "45Sc", "quadrupole_coupling_size_MHz": 15.4, "highest_NQR_line_MHz": 3.29}, "Zr": {"Vzz_1e21_V_per_m2": 4.79, "asymmetry": 0.4, "isotope": "91Zr", "quadrupole_coupling_size_MHz": 20.4, "highest_NQR_line_MHz": 5.94}, "Zn": {"Vzz_1e21_V_per_m2": -1.08, "asymmetry": 0.0, "isotope": "67Zn", "quadrupole_coupling_size_MHz": 3.17, "highest_NQR_line_MHz": 0.952}, "O": {"Vzz_1e21_V_per_m2": -1.16, "asymmetry": 0.0, "isotope": "17O", "quadrupole_coupling_size_MHz": 0.718, "highest_NQR_line_MHz": 0.215}}}, "structure": {"cell": {"a": 4.441, "c": 4.278}, "sites": [["Sc", "1a", 0, 0, 0], ["Zr", "2e", 0, 0.5, 0.5], ["Zn", "1c", 0.5, 0.5, 0], ["O", "1b", 0, 0, 0.5]], "relaxed_in": "r²SCAN", "starting_structure": "a calculated one from the Alexandria database"}, "ground_state": {"method": "r²SCAN", "program": "dft", "energy_above_hull_meV_per_atom": 135, "magnetic_order": "none"}, "notes_on_the_results": {"notes": ["At Zr, Zn and O, a coarser mesh of k-points may change the gradient by up to a quarter, or by 0.04 × 10²¹ V/m² where it is small."]}, "run_times": {"this_property": ["r²SCAN single point with electric field gradients, 2 runs (5 atoms): 20 s (2,178 k-points) and 30 s (4,394 k-points) on 4 vCPUs (AMD EPYC)."]}}